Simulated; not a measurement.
{"formula": "Ca3Pd2Ag", "space_group": "Cmmm", "property": "relaxed structure and formation energy", "method": {"name": "r²SCAN", "program": "dft", "known_error": "On alloys and other crystals with few anions or none in our tests, it missed measured formation enthalpies by 0.05 eV per atom and volumes by 1.5% on average. Its competing phases and elements may have used any of our builds. Put on one zero, their energies agreed within 0.13 meV per atom in nine of ten, but about one magnetic run in fifty ended in another state."}, "notes": ["A learned potential took the relaxation's first steps, and DFT finished it. No distortion of lower symmetry was looked for, except any that an order of spins or orbitals brings, so the crystal may be unstable against one.", "The hull is built from a list of measured and predicted phases of these elements, in the same method. Most of those were relaxed by a learned potential and then loosely by DFT, which in a few left the potential's cell as it was.", "In our tests the cohesive energies of 22 transition metals missed by 0.4 eV per atom on average, and a compound carries its elements' errors in proportion.", "The states at the Fermi level are averaged over about 0.1 eV.", "A label such as Ca1 counts that element's sites, in the structure's order.", "The formation energy is relative to fcc Ca, fcc Pd (ferromagnetic in r²SCAN, unlike the real metal; the moments lower that metal by about 10 meV per Pd atom) and fcc Ag."], "caution": "Some of these results are doubtful; see the notes after them.", "structure": {"cell": {"a": 5.052, "b": 15.083, "c": 3.565}, "sites": [["Ca", "2a", 0, 0, 0], ["Ca", "4i", 0, 0.3264, 0], ["Pd", "4j", 0, 0.1626, 0.5], ["Ag", "2c", 0.5, 0, 0.5]], "relaxed_in": "r²SCAN", "before_relaxation": {"source": "a calculated one from the Alexandria database", "space_group": "Cmmm", "cell": {"a": 5.103, "b": 15.239, "c": 3.572}, "sites": [["Ca", "2a", 0, 0, 0], ["Ca", "4i", 0, 0.3261, 0], ["Pd", "4j", 0, 0.1626, 0.5], ["Ag", "2c", 0.5, 0, 0.5]]}}, "values": {"formation_energy_eV_per_atom": -0.544, "energy_above_hull_meV_per_atom": 23, "cohesive_energy_eV_per_atom": 3.43, "band_gap_eV": 0.0, "states_at_fermi_level_per_eV_per_atom": 0.28, "unenhanced_sommerfeld_coefficient_mJ_per_K2_per_mol_of_atoms": 0.66, "density_g_per_cm3": 5.39, "volume_Å3_per_atom": 22.64, "magnetic_order": "none", "dimensions_of_bonding": 3, "is_polar": false, "nearest_neighbours_Å": {"Ca–Pd": 3.03, "Ca–Ag": 3.09}, "neighbours": {"Ca1": "4 Pd at 3.03 Å, 4 Ag at 3.09 Å and 6 Ca (2 at 3.57 and 4 at 3.64 Å)", "Ca2": "6 Pd (2 at 3.05 and 4 at 3.10 Å), 2 Ag at 3.17 Å and 6 Ca (2 at 3.42, 2 at 3.57 and 2 at 3.64 Å)", "Pd": "8 Ca (2 at 3.03, 2 at 3.05 and 4 at 3.10 Å), 2 Ag at 3.52 Å and 4 Pd (2 at 3.57 and 2 at 3.65 Å)", "Ag": "8 Ca (4 at 3.09 and 4 at 3.17 Å), 4 Pd at 3.52 Å and 2 Ag at 3.57 Å"}, "lowest_mixture_of_other_formulas": [{"formula": "Ca2PdAg", "space_group": "P2_1/m", "share_of_atoms": 0.444, "formation_energy_eV_per_atom": -0.508, "structure_is_from": "Alexandria"}, {"formula": "Ca3Pd2", "space_group": "R-3", "share_of_atoms": 0.278, "formation_energy_eV_per_atom": -0.621, "structure_is_from": "the Materials Project"}, {"formula": "Ca2Pd2Ag", "space_group": "Immm", "share_of_atoms": 0.278, "formation_energy_eV_per_atom": -0.609, "structure_is_from": "the Materials Project"}], "energy_above_that_mixture_meV_per_atom": 23}, "notes_on_the_results": {"notes": ["Another structure of this formula, one from Alexandria in space group P4/mmm, lies 3 meV per atom below the crystal, which counts as a tie, and has nearly the same volume.", "No lower state came from starting with parallel spins."]}, "run_times": {"relaxation_and_ground_state": ["The learned potential PET-MAD, first guess at the structure, which DFT may not use (6 atoms): 9 s on 4 vCPUs (AMD EPYC).", "r²SCAN single point, 5 runs (6 atoms): from 9 s (240 k-points, light settings) to 16 s (640 k-points) on 4 vCPUs (AMD EPYC), summing to 63 s.", "r²SCAN relaxation (6 atoms, 288 k-points, 4 steps): 18 s on 4 vCPUs (AMD EPYC).", "r²SCAN single point with band energies (6 atoms, 320 k-points, bands at 254 k-points): 9 s on 16 vCPUs (AMD EPYC).", "Together these used 8.4 vCPU-minutes."]}}